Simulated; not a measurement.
{"formula": "Li3Ni3IO8", "space_group": "R-3m", "property": "electric field gradients and quadrupole couplings", "method": {"name": "r²SCAN+U (U = 2.4 eV on Ni)", "program": "our DFT code", "known_error": "In our tests on 74 crystals, none a known magnet or with a U, 83 quadrupole couplings lay typically 10% from the measured ones, but small ones can be far off, and in four salts with nearly degenerate d orbitals Fe's Mössbauer splittings were mostly 1.6 to 3 times too large."}, "notes": ["The gradients are for atoms at rest. Vzz is the tensor's principal value of largest size. A coupling is the size of eQVzz/h, for the isotope's tabulated quadrupole moment Q (Stone, IAEA, INDC(NDS)-0833, 2021). A site's number counts its element's sites in the structure's order.", "Spin–orbit coupling is left out, which can move the gradients at and beside I. In our tests it moved some heavy elements' by next to nothing, and Bi's in Bi₂Se₃ by over half.", "The gradient at Ni is less sure than the known error says. In our repeats of gradients over 0.3 × 10²¹ V/m² that passed our other checks, our DFT code's and VASP's sizes differed by over a quarter at 17 of 48 sites of Ni and 12 of 44 of Ir, against 4% of all others.", "The gradients are those of the magnetic state, whose order, uneven filling of the orbitals or slight distortion can give a site a gradient or an asymmetry that the structure's symmetry forbids. Where it makes a site's atoms differ, the largest is given. An NQR line leaves out the hyperfine field of that order, which would split it.", "The remaining notes are on the crystal's structure and ground state.", "In our tests on oxides of divalent Mn or Ni, the gap in r²SCAN with a U was mostly too narrow, by up to 1.8 eV.", "r²SCAN+U can choose the wrong magnetic order, or give one to a crystal that really has none."], "caution": "The crystal's structure or ground state is in some doubt; see the notes after the results.", "structure": {"cell": {"a": 6.016, "c": 14.534}, "sites": [["Li", "9d", 0.5, 0, 0.5], ["Ni", "9e", 0.5, 0, 0], ["I", "3a", 0, 0, 0], ["O", "6c", 0, 0, 0.2612], ["O", "18h", 0.1481, 0.8519, 0.0746]], "relaxed_in": "r²SCAN+U (U = 2.4 eV on Ni)", "starting_structure": "a calculated one from the Alexandria database"}, "values": {"sites": {"Li": {"Vzz_1e21_V_per_m2": -0.119, "asymmetry": 0.48, "isotope": "7Li", "quadrupole_coupling_size_MHz": 0.115, "highest_NQR_line_MHz": 0.06}, "Ni": {"Vzz_1e21_V_per_m2": -11.2, "asymmetry": 0.03, "isotope": "61Ni", "quadrupole_coupling_size_MHz": 44.0, "highest_NQR_line_MHz": 22.0}, "I": {"Vzz_1e21_V_per_m2": 2.27, "asymmetry": 0.0, "Vzz_axis": "along c", "isotope": "127I", "quadrupole_coupling_size_MHz": 37.8, "highest_NQR_line_MHz": 11.3}, "O1": {"Vzz_1e21_V_per_m2": -1.68, "asymmetry": 0.0, "isotope": "17O", "quadrupole_coupling_size_MHz": 1.04, "highest_NQR_line_MHz": 0.313}, "O2": {"Vzz_1e21_V_per_m2": 12.5, "asymmetry": 0.07, "isotope": "17O", "quadrupole_coupling_size_MHz": 7.72, "highest_NQR_line_MHz": 2.32}}}, "ground_state": {"method": "r²SCAN+U", "program": "our DFT code", "energy_above_hull_meV_per_atom": 55, "magnetic_order": "antiferromagnetic", "kind_of_order_is_decided_in_this_method": false}, "notes_on_the_results": {"notes": ["By Löwdin's projections, I's p orbital along the axis of Vzz holds 0.84 electrons, and the two across it 0.85 each on average. These counts move charge from anions to cations, so they compare only between sites with like neighbours, and to about 0.03 electron. In our tests an imbalance of under 0.2 electron followed the gradient poorly.", "The remaining notes are on the crystal's structure and ground state.", "The magnetic order is undecided, since the lowest states are too close to rank with confidence.", "The gap depends on the order: in r²SCAN+U and on the same k-points, another state, with a net moment of 6.0 μB per formula unit, has a gap that is 0.12 eV narrower."]}, "run_times": {"this_property": ["Our DFT code, r²SCAN+U single point with electric field gradients (30 atoms, 200 k-points, spin-polarised): 37 s on 16 vCPUs (Intel Xeon).", "Our DFT code, r²SCAN+U single point (30 atoms, 200 k-points, spin-polarised): 53 s on 16 vCPUs (Intel Xeon).", "Together these used 24 vCPU-minutes."]}}